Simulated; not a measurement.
{"formula": "LiMgGa4", "space_group": "P-6m2", "property": "orbital make-up of the electronic states", "method": {"name": "r²SCAN, with Löwdin's projections of the states", "program": "our DFT code", "known_error": "In our tests on 61 crystals, our DFT code and VASP agreed within 0.05 eV on a centre and 1 point on a share nine times in ten, but another choice of orbitals often changes a share by 10 to 60% of itself, and typically moves a centre by 0.1 eV, or by 0.3 for an early metal's d and 0.7 for a metal's p."}, "notes": ["Our DFT code projects the states on free atoms' orbitals, made orthogonal by Löwdin's method, and our own script averages over energy, so counts and shares are approximate.", "A shell's centre is the mean energy of the middle 80% of its filled states, over all its element's atoms, and its marks are the means around their 10% and 90% points. Its count includes its share of the bonds, so a formally empty shell has one too.", "Energies are from the Fermi level, and states are counted down to −17 eV. A shell may have gaps between its marks, so its centre is a mean and needn't be a level. Weight in a distant band can pull a mark far out, and the centre too.", "Densities of states are of both spins, and are converged to about 5%, except beside narrow peaks and in dips. Those at the Fermi level are averaged over about 0.1 eV, so beside a steep edge they take in its tail.", "The rest of the states lies in shells that aren't named, such as most elements' outer s, or in no orbital, as between the atoms. Most metals' empty p shells aren't projected on, so their neighbours' counts and shares take in part of that weight."], "values": {"filled_shells": {"Ga 4s": {"electrons_per_atom": 1.1, "centre_eV": -6.53, "lower_mark_eV": -9.5, "upper_mark_eV": -2.3}, "Ga 4p": {"electrons_per_atom": 2.5, "centre_eV": -3.03, "lower_mark_eV": -7.6, "upper_mark_eV": -0.5}}, "states_at_the_fermi_level_per_eV_per_atom": 0.25, "mean_states_per_eV_per_atom_in_ranges_from_the_fermi_level": {"−1.5 to 0 eV": 0.38, "−0.3 to 0 eV": 0.34, "0 to 0.3 eV": 0.2, "0 to 1.5 eV": 0.16}, "shares_at_the_fermi_level_percent": {"Ga 4p": 91, "Ga 4s": 5, "the rest": 4}, "states_at_the_fermi_level_per_eV_per_atom_of_its_element": {"Ga 4s": 0.02, "Ga 4p": 0.34}}, "structure": {"cell": {"a": 4.226, "c": 6.885}, "sites": [["Li", "1a", 0, 0, 0], ["Mg", "1b", 0, 0, 0.5], ["Ga", "2h", "1/3", "2/3", 0.1897], ["Ga", "2i", "2/3", "1/3", 0.2981]], "relaxed_in": "r²SCAN", "starting_structure": "a calculated one from the Alexandria database"}, "ground_state": {"method": "r²SCAN", "program": "our DFT code", "energy_above_hull_meV_per_atom": 0, "magnetic_order": "none"}, "notes_on_the_results": {"notes": ["Within 1.5 eV of the Fermi level the density of states, per eV and atom and averaged over about 0.1 eV, is highest (0.43) at −0.35 eV. Within 1.5 eV of the Fermi level it is lowest (0.11) at +0.65 eV."]}, "run_times": {"this_property": ["Our DFT code, r²SCAN single point with density of states (6 atoms, 500 k-points, 3,240-point k-mesh for the density of states): 58 s on 4 vCPUs (Intel Xeon)."]}}